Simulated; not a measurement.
{"formula": "FrNiO2", "space_group": "C2/m", "property": "relaxed structure and formation energy", "method": {"name": "r²SCAN+U (U = 2.4 eV on Ni)", "program": "dft", "known_error": "On oxides and halides with a U in our tests, it missed measured formation enthalpies by 0.03 eV per atom and volumes by 1% on average."}, "notes": ["DFT took every step of the relaxation. No distortion of lower symmetry was looked for, except any that an order of spins or orbitals brings, so the crystal may be unstable against one.", "The values with spin–orbit coupling rest on a further run, with no atom moved and the spins started along c. All the others leave it out.", "The hull is built from a list of measured and predicted phases of these elements, in the same method. Most of those were relaxed by a learned potential and then loosely by DFT, which in a few left the potential's cell as it was.", "The energies of the metals with a U, and of O₂, F₂ and Cl₂, each have a shift that is fitted to measured formation enthalpies.", "A label such as O1 counts that element's sites, in the structure's order.", "The formation energy is relative to bcc Fr (a calculated form, as the solid has never been made), Ni's fitted energy and O₂'s fitted energy.", "Rough estimates, from structures that learned potentials relaxed, put some other structures of this formula higher, and DFT didn't calculate them.", "Nearly all the compounds of Fr from which the hull is built are copies of like elements' compounds, so a missing competing phase is likelier than usual.", "Francium has no stable isotope, so this crystal is radioactive.", "Its gap is called direct or indirect in the zone of the magnetic cell, which is twice as large as the crystal's primitive cell and folds its bands.", "In our tests on oxides, the gap in r²SCAN with a U missed measured ones by 0.5 eV on average, and was about as often too wide as too narrow.", "r²SCAN+U can choose the wrong magnetic order, or give one to a crystal that really has none."], "caution": "Some of these results are doubtful; see the notes after them.", "values": {"formation_energy_eV_per_atom": -1.188, "energy_above_hull_meV_per_atom": 0, "band_gap_eV": 1.96, "gap_is_direct": true, "least_direct_gap_eV": 1.96, "density_g_per_cm3": 5.67, "volume_Å3_per_atom": 22.98, "magnetic_order": "antiferromagnetic", "kind_of_order_is_decided_in_this_method": false, "net_moment_μB_per_formula_unit": 0.0, "formation_energy_with_spin_orbit_eV_per_atom": -1.192, "band_gap_with_spin_orbit_eV": 1.94, "dimensions_of_bonding": 3, "is_polar": false, "nearest_neighbours_Å": {"Ni–O": 1.78, "Fr–O": 3.02}, "neighbours": {"Fr": "6 O at 3.02 to 3.25 Å", "Ni": "4 O (2 at 1.78, 1 at 1.85 and 1 at 1.86 Å) [NiO₄ square, angles 84 to 98°]", "O1": "2 Ni at 1.78 and 1.86 Å (96° apart) and 3 Fr (1 at 3.03 and 2 at 3.22 Å)", "O2": "2 Ni at 1.78 and 1.85 Å (96° apart) and 3 Fr (1 at 3.02 and 2 at 3.25 Å)"}, "shortest_distances_of_other_pairs_Å": {"Ni–Ni": 2.71, "Fr–Ni": 3.56}, "lowest_mixture_of_other_formulas": [{"formula": "NiO", "space_group": "Fm-3m", "share_of_atoms": 0.5, "formation_energy_eV_per_atom": -1.234, "structure_is_from": "the Materials Project"}, {"formula": "Fr2O2", "space_group": "Immm", "share_of_atoms": 0.5, "formation_energy_eV_per_atom": -1.115, "structure_is_by_analogy": true}], "energy_above_that_mixture_meV_per_atom": -14}, "structure": {"cell": {"a": 12.273, "b": 5.538, "c": 5.412, "beta": 91.43}, "sites": [["Fr", "4i", 0.1812, 0, 0.2443], ["Ni", "4i", 0.4987, 0, 0.25], ["O", "4i", 0.401, 0, 0.0011], ["O", "4i", 0.4013, 0, 0.5062]], "relaxed_in": "r²SCAN+U (U = 2.4 eV on Ni)", "before_relaxation": {"source": "a guess, made by putting other elements into another crystal's structure, with its cell estimated from like compounds, by learned potentials and a fit to DFT's volumes", "space_group": "C2/m", "cell": {"a": 12.453, "b": 5.406, "c": 5.478, "beta": 91.21}, "sites": [["Fr", "4i", 0.1853, 0, 0.244], ["Ni", "4i", 0.4982, 0, 0.25], ["O", "4i", 0.4009, 0, 0.0006], ["O", "4i", 0.401, 0, 0.5071]]}}, "notes_on_the_results": {"notes": ["Through its 4 O, Ni shares edges with 2 Ni. That count leaves out Fr.", "The relaxed crystal is itself among the listed phases, one built by analogy with a form of CsNiO₂.", "The magnetic order is undecided, since the lowest states are too close to rank with confidence.", "The gap depends on the order: in r²SCAN+U and on the same k-points, another state, with a net moment of 1.0 μB per formula unit, has a gap that is 0.10 eV narrower.", "Occupations of the d shells' natural orbitals, out of 1 for each spin, with U = 2.4 eV on Ni: Ni, majority 1.00 × 3, 0.96, 0.57 and minority 1.00, 0.98, 0.95, 0.45, 0.29.", "The electrons with a U may settle in several states, and this is the lowest that a search found in this cell."]}, "run_times": {"relaxation_and_ground_state": ["r²SCAN+U single point, 26 runs: from 11 s (8 atoms, 36 k-points, light settings) to 92 s (8 atoms, 90 k-points, spin-polarised, light settings) on 4 vCPUs (Intel Xeon), summing to 18 min.", "r²SCAN+U single point, 3 runs (16 atoms, spin-polarised, light settings): from 20 s (45 k-points) to 45 s (60 k-points) on 16 vCPUs (Intel Xeon), summing to 1.7 min.", "r²SCAN+U search for the lowest filling of the orbitals, 3 runs (spin-polarised, light settings): from 35 s (16 atoms, 8 k-points) to 76 s (8 atoms, 15 k-points) on 4 vCPUs (Intel Xeon), summing to 2.5 min.", "r²SCAN+U relaxation, 4 runs (spin-polarised): from 37 s (8 atoms, 200 k-points, 2 steps) to 4.1 min (16 atoms, 120 k-points, 2 steps) on 16 vCPUs, summing to 6.4 min.", "r²SCAN+U single point with band energies, 4 runs (16 atoms, spin-polarised): from 29 s (18 k-points, bands at 16 k-points) to 2.8 min (120 k-points, bands at 99 k-points) on 16 vCPUs, summing to 5.0 min.", "r²SCAN+U+SOC single point with band energies (16 atoms, 18 k-points, bands at 16 k-points): 3.4 min on 16 vCPUs (Intel Xeon).", "Together these used 5.8 vCPU-hours."]}}